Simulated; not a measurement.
{"formula": "TiVF6", "space_group": "Fm-3m", "property": "magnetocrystalline anisotropy and orbital moments", "method": {"name": "r²SCAN with spin–orbit coupling, by second variation with a local stand-in for r²SCAN's exchange–correlation kernel in the spins' response", "program": "dft", "known_error": "Our tests hardly cover such a crystal, and so don't give its error."}, "notes": ["These values belong to the calculated collinear order, which may well not be the real one, and another order would have others.", "The crystal and its order are cubic, so to second order in the coupling no direction is favoured. The fourth-order constant that is left isn't calculated.", "Orbital moments are means over a site's atoms, within atomic spheres, in second variation, and positive where parallel to the atom's spin.", "The finest k-mesh has 125 points, with 76 empty bands and a smearing of 0.05 eV.", "The remaining notes are on the crystal's structure and ground state.", "In our tests on five chlorides and bromides, the gap in r²SCAN with a U was up to 1.5 eV too narrow. We have tested no fluoride, whose gap may be several eV too narrow.", "r²SCAN+U can choose the wrong magnetic order, or give one to a crystal that really has none."], "caution": "Some of these results are doubtful; see the notes after them.", "values": {"anisotropy_constant_MJ_per_m3": null, "spin_magnetisation_T": 0.29, "orbital_moments_μB": {"spins along a": {"Ti": -0.006, "V": -0.031}}}, "structure": {"cell": {"a": 7.827}, "sites": [["Ti", "4a", 0, 0, 0], ["V", "4b", 0.5, 0.5, 0.5], ["F", "24e", 0.2411, 0, 0]], "relaxed_in": "r²SCAN+U (U = 1.4 eV on Ti and 1 eV on V)", "starting_structure": "a guess, made by putting other elements into another crystal's structure, and relaxing or resizing it with learned potentials"}, "ground_state": {"method": "r²SCAN+U", "program": "dft", "energy_above_hull_meV_per_atom": 0, "magnetic_order": "ferromagnetic", "kind_of_order_is_decided_in_this_method": false}, "notes_on_the_results": {"notes": ["These values may be far off, even in sign, since it is an insulator whose Ti has 0 of one spin's d orbitals, and none of the other's, over 80% full.", "Spin–orbit coupling is added to the collinear state by second variation. In r²SCAN the spin moments within atomic spheres are Ti 0.26, V 2.04 μB. This calculation leaves out the U, so its moments and gap differ from the ground state's. Without spin–orbit coupling, and on a rough k-mesh, the gap is about 0.6 eV.", "The remaining notes are on the crystal's structure and ground state.", "The magnetic order is undecided, since the lowest states are too close to rank with confidence."]}, "run_times": {"this_property": ["r²SCAN single point with force-theorem magnetic anisotropy (8 atoms, 5×5×5 k-mesh, spin-polarised): 14 s on 4 vCPUs (AMD EPYC)."]}}